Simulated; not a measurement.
{"what": "The passage of one H₂S molecule from the gas through graphene with a 16-atom hole (four rings, fused as in pyrene) whose 10 rim atoms are replaced by O.", "series": ["Gases through graphene with a 16-atom hole (four rings, fused as in pyrene) whose 10 rim atoms are replaced by O (the gas changes)", "H₂S through openings in graphene (the opening changes)"], "method": "Plane-wave PAW DFT in VASP 6.6.1, with Gaussian smearing of 0.05 eV, and a correction of the energy for the cell's dipole. Structures, and every value that names no other method, are from r²SCAN+rVV10 on a shifted 2×2 k-mesh, at its own lattice constant. Structures, paths and vibrations are on quicker settings (450 eV, coarser grids and softer datasets), and the values under energies are single points at 500 eV. At each minimum and top the next lower total moment was tried too. So was the next higher, if the free guest and the empty sheet have that much, if moments were opposed, or if the gap for turning a spin was under 1.2 eV. Where a low-lying state had two or more unpaired electrons on separate atoms, one start with those opposed was tried as well. The values of HSE06+D3(BJ), rev-vdW-DF2, RPBE+D3(0) are single points at those structures, from r²SCAN+rVV10's lowest spin state and any of another total within 0.4 eV, and not their own minima or saddles. D3 is added by the library dftd3, with no three-body term. Each value under energies includes the change that r²SCAN+rVV10 gave on a shifted 4×4 k-mesh. The periodic cell is neutral, with one guest, and the sheet free-standing, with no substrate or field. Spin is collinear, with no spin–orbit coupling. Energies are static, with no zero-point or thermal terms, except where they say so.", "search": "The learned potential PET-MAD-S 1.6 proposed the structures. It relaxed the gas from 36 random places and turns within the sheet, each at a fixed height and within 4.1 Å of the defect's middle, and from ten above it. From 3 of the lowest of those in which the gas and the sheet stayed whole, it pulled the gas out to both sides, which gave 3 whole ways through. r²SCAN+rVV10 followed the lowest from end to end, by our own optimiser: each image was relaxed across the path, with a spring to its proposed place, and the saddles of any highest humps were then converged with no spring. A saddle's order was tested only in the gas's own vibrations. Minima were relaxed in r²SCAN+rVV10 with every atom free and the cell fixed. No way was tried on which the gas comes out in pieces or changes atoms with the sheet, and reactions weren't searched for, so a lower route or minimum may exist.", "lab_check": "This kind missed four of its five marks against measurements, in r²SCAN+rVV10, one of them only for want of two rates. The barriers out of bilayer silica's cage for Ar, Kr and Xe are 1% under, 11% over and 22% over those that we infer from release temperatures on Ru (Zhong et al., Adv. Funct. Mater. 29, 1806583), so their rise from Ar to Xe is 57% too steep. Ten wells on graphene are 19% deeper in all than values scaled from graphite's, and neon's twice as deep. Three wells' heights are within 4%. Of twelve measured limits on rates through perfect sheets, ten are met, and for two we have no rate. We found no measured barrier for a known vacancy, boundary or hole, so those are unchecked.", "known_errors": "The search can miss a lower path or minimum. Eight random cases were searched again, harder and from another seed: seven gave the same within 2 meV, and one a top 16% higher. In cells 1.8 times as large, three cases on graphene and h-BN had tops and wells within 7%. The other functionals are at the main one's lattice constant, so part of their spread is strain. In graphene and h-BN, RPBE gains about 0.8 eV for each Å by which the sheet's bonds lengthen in all, which can be most of a low barrier, and rev-vdW-DF2 a third of that. On the chalcogenides that turns the relaxations' noise into up to 0.01 eV, or all of helium's well. ", "definitions": "Energies count from the free, relaxed gas and the empty sheet, unless they say otherwise. The path runs from above the sheet to below it. A height is that of the gas's centre of mass over the sheet's middle plane, as that lies about the opening. A well is a minimum in which the gas is whole, and none of its atoms lies within 1.2 times their covalent radii's sum of one of the sheet's. A minimum that fails that test counts as bonded, but for a noble gas's. The energy that is simply called the well's is that of the lowest before the path's first hump, or where the faces are alike, of any deeper one after its last, whose mirror image would come first. One within the opening is any between the first and last humps, and can lie outside the sheet. The contacts are the shortest, and the tightest for the atoms' covalent radii, and needn't be whole shells. An element's widening is the mean move, away from the gas and within the sheet's plane, of its atom that is nearest to the gas and any up to 0.3 Å further. A tilt is the angle of the line from its S to the mean of its H from the upward normal.", "empty_sheet": {"cell": "C102O10", "lattice_constant_A": 2.456, "faces_are_alike": true, "widest_straight_channel_radius_to_the_nuclei_A": 3.94, "buckling_A": 0.0, "cell_moment_muB": 0, "about": "This is the lowest form that was found from starts near the plain cut. One whose atoms have hopped to other sites could be lower.", "largest_move_as_the_opening_relaxed_A": 0.09}, "free_gas": {"bonds_A": ["S–H 1.340", "S–H 1.340"], "moment_muB": 0}, "outcome": "In r²SCAN+rVV10 the path's images show no hump of over 0.02 eV, so no saddle was climbed.", "energies": {"well_over_the_free_gas_eV": {"r²SCAN+rVV10": -0.212, "HSE06+D3(BJ)": -0.222, "rev-vdW-DF2": -0.202, "RPBE+D3(0)": -0.217}}, "agreement": {"well_over_the_free_gas": "The 4 functionals span 0.020 eV (9% of r²SCAN+rVV10's value), and agree on the sign."}, "well": {"height_A": -0.03, "from_the_axis_A": 0.9, "tilt_degrees": 91, "own_bonds_A": ["S–H 1.341", "S–H 1.341"], "closest_contacts_A": ["H to O 2.66", "H to O 2.72", "S to O 3.51", "H to O 2.77", "S to O 3.53", "H to O 2.87"], "bader_charge_e": 0.0, "largest_move_of_a_sheet_atom_A": 0.01, "cell_moment_muB": 0}, "path": {"about": "In r²SCAN+rVV10 on the quicker settings and the coarser mesh, with the smearing's entropy. Here energies count from the first image, in which the gas is already near the sheet, at about -0.07 eV from the free gas. The images include the saddles that were climbed. The others are only roughly relaxed, on springs, and can lie a few per cent over those. Of two humps that mirror each other only one was climbed.", "images_height_A": [3.8, 3.27, 2.73, 2.27, 1.89, 1.41, 0.88, 0.35, -0.2, -0.75, -0.89, -1.35, -1.87, -2.28, -2.73, -3.27, -3.8], "images_eV": [0.0, -0.04, -0.08, -0.09, -0.09, -0.09, -0.1, -0.09, -0.09, -0.09, -0.11, -0.11, -0.1, -0.1, -0.09, -0.05, -0.01], "images_tilt_degrees": [169, 168, 169, 162, 148, 117, 106, 91, 87, 78, 71, 58, 37, 20, 5, 6, 5]}, "structures": {"about": "Cartesian positions in Å, from r²SCAN+rVV10, of the guest and then of 30 of the sheet's atoms about its way.", "cell": [[19.648, 0.0, 0.0], [-9.824, 17.016, 0.0], [0.0, 0.0, 14.0]], "empty": ["C -3.02 4.57 0.00", "O -1.75 3.91 0.00", "O 1.75 -3.91 0.00", "C 3.02 -4.57 0.00", "C -0.61 4.66 0.00", "O 0.53 3.90 0.00", "C -0.61 6.02 0.00", "C 4.23 -3.85 0.00", "O 4.25 -2.45 0.00", "O 4.26 0.44 0.00", "C 5.47 -0.33 0.00", "O 3.11 2.41 0.00", "C 4.34 1.80 0.00", "C 1.81 4.55 0.00", "C 3.03 3.84 0.00", "C 1.84 5.99 0.00", "C 5.45 -1.74 0.00", "C 5.52 2.48 0.00", "C -5.52 -2.48 0.00", "C -5.47 0.33 0.00", "O -4.26 -0.44 0.00", "C -5.45 1.74 0.00", "C -3.03 -3.84 0.00", "C -1.81 -4.55 0.00", "C -4.34 -1.80 0.00", "O -3.11 -2.41 0.00", "O -4.25 2.45 0.00", "C -4.23 3.85 0.00", "O -0.53 -3.90 0.00", "C 0.61 -4.66 0.00"], "well": ["S -0.67 0.58 -0.03", "H -1.92 1.04 -0.06", "H -1.09 -0.69 -0.04", "C -3.02 4.57 0.00", "O -1.75 3.91 0.00", "O 1.75 -3.91 0.00", "C 3.02 -4.57 0.00", "C -0.61 4.66 0.00", "O 0.53 3.90 0.00", "C -0.61 6.02 0.00", "C 4.23 -3.85 0.00", "O 4.25 -2.45 0.00", "O 4.26 0.44 0.00", "C 5.47 -0.33 0.00", "O 3.11 2.41 0.00", "C 4.34 1.80 0.00", "C 1.81 4.55 0.00", "C 3.03 3.84 0.00", "C 1.84 5.99 0.00", "C 5.45 -1.74 0.00", "C 5.52 2.48 0.00", "C -5.52 -2.48 0.00", "C -5.47 0.33 0.00", "O -4.26 -0.44 0.00", "C -5.45 1.74 0.00", "C -3.03 -3.85 0.00", "C -1.81 -4.55 0.00", "C -4.34 -1.80 0.00", "O -3.11 -2.41 0.00", "O -4.24 2.45 0.00", "C -4.23 3.85 0.00", "O -0.53 -3.90 0.00", "C 0.61 -4.66 0.00"]}, "run_times": ["r²SCAN+rVV10 relaxations of the perfect sheet's unit in VASP, at eight lattice constants (2 atoms): 292 s on 8 vCPUs (AMD EPYC).", "starting structures, relaxed by the learned potential PET-MAD-S 1.6, 2 runs (112 atoms): 82 to 288 s each on 4 vCPUs (AMD EPYC).", "r²SCAN+rVV10 relaxation in VASP, with any trials of other spin states, 6 runs (112 to 115 atoms): 5,714 to 20,089 s each on 16 vCPUs (AMD EPYC, Intel Xeon).", "r²SCAN+rVV10 relaxation in VASP, with any trials of other spin states (3 atoms): 152 s on 8 vCPUs (AMD EPYC).", "a search for resting places and paths, by the learned potential PET-MAD-S 1.6 (115 atoms): 1,991 s on 8 vCPUs (Intel Xeon).", "r²SCAN+rVV10 relaxation of one image across its path, in VASP, 17 runs (115 atoms): 777 to 1,981 s each on 16 vCPUs (AMD EPYC, Intel Xeon).", "single points in VASP, with any trials of other spin states, by r²SCAN+rVV10, rev-vdW-DF2, RPBE+D3(0), 2 runs (112 to 115 atoms): 15,725 to 17,790 s each on 16 vCPUs (AMD EPYC).", "single points in VASP, with any trials of other spin states, by r²SCAN+rVV10, HSE06+D3(BJ), 2 runs (112 to 115 atoms): 8,677 to 12,638 s each on 32 vCPUs (AMD EPYC).", "the guest's vibrations by finite differences, in r²SCAN+rVV10, in VASP (3 atoms): 660 s on 8 vCPUs (AMD EPYC).", "single points in VASP, with any trials of other spin states, by r²SCAN+rVV10, rev-vdW-DF2, RPBE+D3(0) (3 atoms): 295 s on 8 vCPUs (Intel Xeon).", "single points in VASP, with any trials of other spin states, by r²SCAN+rVV10, HSE06+D3(BJ) (3 atoms): 263 s on 8 vCPUs (AMD EPYC).", "single points in VASP, with any trials of other spin states, by r²SCAN+rVV10 (3 atoms): 59 s on 8 vCPUs (AMD EPYC)."]}